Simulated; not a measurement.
{"formula": "Zn2Sn2As3P", "space_group": "C2", "property": "point defect", "of": {"defect": "Sn on Zn's site"}, "method": {"name": "HSE06 supercell at one k-point, with the atoms held where r²SCAN+rVV10 left them after a search in PBEsol, and corrected for its size", "program": "VASP 6.6.1, with our DFT code for the band gap and the permittivities, and pydefect 0.10.1 for the correction", "known_error": "This sort of defect wasn't checked systematically, but donors' levels deeper than 0.1 eV were 0.3 eV from measured ones on average, and anion vacancies' 0.5 eV."}, "notes": ["Charges from +2 to −2 were calculated, in a supercell of 48 atoms whose images lie 10.8 Å apart. There, at one mean-value k-point, away from Γ, VASP relaxed 19 defect structures with PBEsol, and then, with r²SCAN+rVV10, the best at each charge that the defect held. A relaxation stops, often at its first step in the second functional, once it is predicted to gain under 4 meV more in the first or 8 meV in the second, and that gain is counted. One that runs out of steps may have up to 50 meV left. The size correction (after Kumagai and Oba) uses a static permittivity of 14.5 to 15.1 by axis.", "Only the nearest neighbours are listed, so longer bonds may be left out.", "A shallow level's depth isn't the hybrid's own, since the model takes its mass and permittivity from the study in r²SCAN."], "caution": "The crystal's structure or ground state is in some doubt; see the notes after the results.", "values": {"host_band_gap_eV": 0.97, "stable_charges": [2, 1, 0], "transition_levels": [{"charges": "+2/+1", "above_valence_band_eV": 0.95, "below_conduction_band_eV": 0.02, "kind": "shallow donor"}, {"charges": "+1/0", "above_valence_band_eV": 0.97, "below_conduction_band_eV": 0.0, "kind": "shallow donor"}]}, "structure": {"cell": {"a": 12.968, "b": 5.792, "c": 5.775, "beta": 116.44}, "sites": [["Zn", "4c", 0.1206, 0, 0.8604], ["Sn", "4c", 0.1244, 0.4877, 0.3776], ["As", "2a", 0, 0.7662, 0], ["As", "4c", 0.2499, 0.7416, 0.7769], ["P", "2b", 0, 0.2252, 0.5]], "relaxed_in": "r²SCAN+rVV10", "starting_structure": "a calculated one from the Open Quantum Materials Database"}, "ground_state": {"method": "r²SCAN+rVV10", "program": "our DFT code", "energy_above_hull_meV_per_atom": 2, "magnetic_order": "none"}, "notes_on_the_results": {"notes": ["VASP then ran HSE06 on three of the defect's structures and on the perfect cell, with the atoms held. Those are the states that were stable in r²SCAN or might become so, and the hybrid hasn't tested any other charge. The valence-band top is the perfect cell's highest level, moved by r²SCAN's step from its k-point to the true top, and the gap of 1.0 eV is HSE06's by our DFT code. These values leave out spin–orbit coupling, which narrows the ground state's gap by 0.07 eV.", "As the Fermi level rises through the gap, the defect's charge goes from +2 to +1, then 0. (+2/+1) is shallow: no deeper state of its electron was found, and a hydrogen-like model with a calculated band mass of 0.072 free-electron masses binds it by roughly 0.018 eV. (+1/0) is shallow: no deeper state of its electron was found, and a hydrogen-like model with a calculated band mass of 0.072 free-electron masses binds it by under 0.01 eV. No negative state was found to be stable in the gap.", "Counting from the valence-band top, the study from r²SCAN+rVV10's energies, in the same gap, has (+2/+1) shallow, about 0.018 eV from the conduction-band bottom by a hydrogen-like model; (+1/0) shallow, under 0.01 eV from the conduction-band bottom by a hydrogen-like model.", "At a charge of +2, it has 1 P at 2.55 Å and 3 As at 2.62 Å, where Zn had 1 P at 2.36 Å and 3 As at 2.46 Å.", "The remaining notes are on the crystal's structure and ground state.", "At its size, the gap in r²SCAN+rVV10 is typically 20 to 40% too narrow, by our tests, and can be under half the real one."]}, "run_times": {"this_property": ["Our DFT code, r²SCAN single point, 2 runs (8 atoms): 11 s (48 k-points) and 22 s (200 k-points) on 4 vCPUs (AMD EPYC).", "Our DFT code, r²SCAN single point with band energies (8 atoms, 135 k-points, bands at 172 k-points): 15 s on 16 vCPUs (AMD EPYC).", "Our DFT code, r²SCAN single point with band energies, 2 runs (8 atoms): 12 s (5×5×5 k-mesh, bands at 4 k-points) and 19 s (135 k-points, bands at 5 k-points) on 4 vCPUs (AMD EPYC).", "Our DFT code, HSE06 single point with band energies (8 atoms, 75 k-points, bands at 3 k-points): 1.9 min on 16 vCPUs (AMD EPYC).", "Our DFT code, r²SCAN DFPT Γ-point phonons, permittivity and Born charges with their ground state (8 atoms, 200 k-points, further k-points of its own for the field's response): 3.7 min on 16 vCPUs (AMD EPYC).", "pydefect, finite-size charge corrections, 21 runs: 2 to 4 s each on 4 vCPUs (AMD EPYC), summing to 52 s.", "Its runs, timed or not, include those on the perfect crystal, and the semilocal search for the defect's structures."]}}